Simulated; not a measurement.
{"formula": "Bi12TiO20", "space_group": "I23", "property": "an insulator's optical gap, which is its quasiparticle gap less the exciton's binding", "method": {"name": "G₀W₀ with the Bethe–Salpeter equation, starting from the crystal as relaxed in r²SCAN", "program": "dft", "as_run": ["Optical gap by G₀W₀ and the Bethe–Salpeter equation, in the DFT code, from r²SCAN's states on its structure from r²SCAN. Spin–orbit coupling, phonons and the ions' screening are left out."], "by_quantity": ["optical gap: G₀W₀ and the Bethe–Salpeter equation, for the lowest exciton, which may be dark or indirect; estimated for the indirect exciton, with the direct one at 3.82 eV"], "in_general": "The lowest singlet exciton's binding energy is taken off G₀W₀'s gap from r²SCAN, which copper can make 1 eV too low. Spin–orbit coupling, phonons and the ions' screening are left out. The result missed 45 measured optical gaps above 3 eV by 0.4 eV on average, against HSE06's 0.8. It was 0.3 eV too high in d⁰ and f⁰ oxides under 5 eV, probably partly because our basis is incomplete, and averaged 0.3 too low above 5 eV. The DFT code calculates the quasiparticle levels and solves the equation. Our own scripts extrapolate both in k-points and basis, subtract the binding from the gap, and use the Wannier–Mott formula for an exciton that is too wide.", "caveats": ["No parameter was fitted to measurement, but r²SCAN is G₀W₀'s usual start here because it came nearest to measured gaps in tests, which may have included this crystal."]}, "notes": ["Optical gap by G₀W₀ and the Bethe–Salpeter equation, in the DFT code, from r²SCAN's states on its structure from r²SCAN. Spin–orbit coupling, phonons and the ions' screening are left out."], "structure": {"cell": {"a": 10.217}, "sites": [["Bi", "24f", 0.0159, 0.1769, 0.3189], ["Ti", "2a", 0, 0, 0], ["O", "8c", 0.1932, 0.1932, 0.1932], ["O", "8c", 0.3967, 0.3967, 0.3967], ["O", "24f", 0.0125, 0.3667, 0.7478]], "relaxed_in": "r²SCAN", "starting_structure": "a calculated one from the Materials Project"}, "values": {"optical_gap_by_G₀W₀_and_the_Bethe–Salpeter_equation_in_eV": "3.41 (estimated for the indirect exciton, with the direct one at 3.82 eV)", "energy_of_the_lowest_direct_exciton_by_G₀W₀_and_the_Bethe–Salpeter_equation_in_eV": 3.82, "excess_of_the_least_direct_gap_over_the_band_gap_by_G₀W₀_before_the_exciton_in_eV": 0.41, "binding_energy_of_the_exciton_that_the_optical_gap_counts_in_eV": 0.31, "band_gap_by_G₀W₀_before_the_exciton_in_eV": 3.72, "is_found_to_have_a_dark_or_weak_lowest_exciton_with_no_bright_line_within_0.4_eV_(counted_as_no_if_its_brightness_isn't_calculated)": false}, "notes_on_the_results": {"notes": ["Band gap by G₀W₀: 3.72 eV, indirect, from Γ to H. The least direct gap is 4.13 eV, at a point near k = (0.6, 0, 0). Here k is in the reciprocal axes of the conventional cell.", "On r²SCAN's bands, all moved by one shift, the equation binds the lowest singlet exciton by 0.32 eV below the least direct gap, with an electronic permittivity of 5.16 in the random-phase approximation, after numerical corrections to the 0.34 and 0.32 eV that meshes of 27 and 64 k-points give. On G₀W₀'s own levels, by a run on a coarse mesh, that becomes 0.31 eV.", "The lowest singlet (3 states alike) is bright.", "Optical gap: 3.41 eV, with a numerical error of about 0.10 eV. That is an estimate of the indirect exciton's energy. Only the direct exciton is calculated, which lies at 3.82 eV, and the indirect one is taken to be bound as strongly. A compact exciton gains less from an indirect gap, so the real edge may lie somewhat higher. Light makes an indirect exciton only with a phonon, so absorption begins weakly.", "Spin–orbit coupling narrows r²SCAN's gap by 0.29 eV, which isn't included."], "on_the_method": {"caveats": ["Optical gap: 3.41 eV, with a numerical error of about 0.10 eV. That is an estimate of the indirect exciton's energy."], "uncertainty_of_the_calculation": {"optical gap": "0.1 eV"}}}, "run_times": {"this_calculation": ["G₀W₀@r²SCAN quasiparticle energies with their ground state, 4 runs (33 atoms): from 2.2 min (1 k-point, 1,507 bands, 105 eV screening cutoff) to 12 min (16 k-points, 1,367 bands, 100 eV screening cutoff) on 16 vCPUs, summing to 25 min.", "G₀W₀@r²SCAN quasiparticle energies with their ground state (33 atoms, 1 k-point, 1,367 bands, 100 eV screening cutoff): 2.6 min on 4 vCPUs (AMD EPYC).", "G₀W₀@r²SCAN quasiparticle energies with their ground state (33 atoms, 1 k-point, 5,280 bands, 260 eV screening cutoff): 11 min on 60 vCPUs (Intel Xeon).", "r²SCAN single point with band energies, 2 runs (33 atoms, 3×3×3 k-mesh): 26 s (bands at 1 k-point) and 32 s (bands at 3 k-points) on 4 vCPUs (AMD EPYC).", "r²SCAN single point with band energies, 3 runs (33 atoms, 5×5×5 k-mesh): from 16 s (bands at 4 k-points) to 52 s (bands at 53 k-points) on 16 vCPUs (AMD EPYC), summing to 86 s.", "r²SCAN DFPT permittivity and Born charges with their ground state (33 atoms, 3×3×3 k-mesh, 4×4×4 k-mesh for the field's response in a reduced basis): 2.5 min on 16 vCPUs (AMD EPYC).", "BSE@r²SCAN singlet and triplet excitons with their ground state and RPA screening, 3 runs (33 atoms, 30 valence and 12 conduction bands, 428 empty bands in the screening, 50 eV screening cutoff): from 90 s (3×3×3 k-mesh) to 11 min (4×4×4 k-mesh) on 16 vCPUs, summing to 16 min.", "BSE@r²SCAN singlet and triplet excitons with their ground state and RPA screening (33 atoms, 3×3×3 k-mesh, 60 valence and 34 conduction bands, 1,397 empty bands in the screening, 110 eV screening cutoff): 10 min on 32 vCPUs (Intel Xeon).", "BSE@G₀W₀@r²SCAN singlet exciton with its quasiparticle energies and ground state (33 atoms, 3×3×3 k-mesh, 30 valence and 12 conduction bands, 1,211 empty bands in the screening, 100 eV screening cutoff): 20 min on 16 vCPUs (AMD EPYC).", "r²SCAN+SOC single point with band energies (33 atoms, 3×3×3 k-mesh, with a search for the band edges over many further k-points): 10 min on 16 vCPUs (AMD EPYC).", "Together these used 36 vCPU-hours."]}}